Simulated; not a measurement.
{"formula": "Nd3TaO7", "space_group": "C222_1", "property": "relaxed structure and formation energy", "method": {"name": "r²SCAN", "program": "our DFT code", "known_error": "On compounds of trivalent lanthanides with 4f in the core in our tests, it missed measured volumes by 1.5% and five formation enthalpies by 0.1 eV per atom on average. Its competing phases and elements may have used any of our builds. Put on one zero, their energies agreed within 0.13 meV per atom in nine of ten, but about one magnetic run in fifty ended in another state."}, "notes": ["The values with spin–orbit coupling rest on a further run, with no atom moved. All the others leave it out. In our tests on six compounds, our DFT code and VASP differed by 0.01 eV per atom on average in the coupling's effect on the formation energy.", "The hull is built from a list of measured and predicted phases of these elements, in the same method. Most of those were relaxed by a learned potential and then loosely by DFT, which in a few left the potential's cell as it was.", "A label such as Nd1 counts that element's sites, in the structure's order.", "The formation energy is relative to double hcp Nd, bcc Ta and O₂ molecules.", "Nd is calculated as trivalent, with its 4f electrons held in the core, so their moment and levels are left out. Its PAW file is pslibrary's, regenerated with an added f projector that was set by agreement with VASP.", "Holding 4f in the core leaves false steps in formation energy from one lanthanide to the next. In our tests against measurement, and relative to La₂O₃, the sesquioxides in plain r²SCAN are bound too weakly by 0.4 eV for each Pr, 0.25 for Nd and 0.1 for Sm, and too strongly by up to 0.1 for Tb to Er and 0.2 for Tm. Gd's and Lu's, with 4f in the valence, are 0.15 and 0.2 too weak on that scale. The steps are smaller in alloys. The energy above the hull mostly cancels these steps. A frozen 4f shell overstates the lanthanides' contraction. In our r²SCAN tests against measured cells, insulators' volumes were typically 2% too large with Pr or Nd and 1 to 2% too small with Dy to Tm, against 0.5% too large with Y, La or Lu.", "The gap in r²SCAN is usually too narrow, but the 4f levels that are left out, above all Pr's and Tb's, can really lie inside a wide gap, and make the real one narrower still.", "With spin–orbit coupling a gap in r²SCAN is usually too narrow, so it needn't be nearer the real one than the gap without.", "Its values with spin–orbit coupling are our DFT code's without it, plus the changes that VASP finds in r²SCAN, since our DFT code can't add it with our PAW files that hold 4f electrons in the core."], "structure": {"cell": {"a": 7.766, "b": 10.863, "c": 7.665}, "sites": [["Nd", "4a", -0.0335, 0, 0], ["Nd", "8c", 0.2326, 0.2689, 0.2588], ["Ta", "4a", 0.4985, 0, 0], ["O", "4b", 0, 0.1368, 0.25], ["O", "4b", 0, 0.442, 0.25], ["O", "4b", 0, 0.8704, 0.25], ["O", "8c", 0.1735, 0.3744, 0.5396], ["O", "8c", 0.1988, 0.3796, 0.9778]], "relaxed_in": "r²SCAN", "before_relaxation": {"source": "a measured one from the Crystallography Open Database", "space_group": "C222_1", "cell": {"a": 7.61, "b": 10.825, "c": 7.681}, "sites": [["Nd", "4a", 0.0104, 0, 0], ["Nd", "8c", 0.2343, 0.2669, 0.251], ["Ta", "4a", 0.5008, 0, 0], ["O", "4b", 0, 0.136, 0.25], ["O", "4b", 0, 0.446, 0.25], ["O", "4b", 0, 0.871, 0.25], ["O", "8c", 0.198, 0.373, 0.527], ["O", "8c", 0.21, 0.385, 0.974]]}}, "values": {"formation_energy_eV_per_atom": -3.585, "energy_above_hull_meV_per_atom": 0, "band_gap_eV": 4.07, "gap_is_direct": false, "least_direct_gap_eV": 4.31, "density_g_per_cm3": 7.45, "volume_Å3_per_atom": 14.7, "magnetic_order_without_4f_moments": "none", "formation_energy_with_spin_orbit_eV_per_atom": -3.571, "band_gap_with_spin_orbit_eV": 3.96, "least_direct_gap_with_spin_orbit_eV": 4.19, "dimensions_of_bonding": 3, "is_polar": false, "nearest_neighbours_Å": {"Ta–O": 1.93, "Nd–O": 2.31}, "neighbours": {"Nd1": "8 O (6 at 2.39 to 2.46 and 2 at 3.13 Å) [distorted NdO₈ cube]", "Nd2": "7 O at 2.31 to 2.61 Å", "Ta": "6 O (2 at 1.93, 2 at 2.02 and 2 at 2.04 Å) [TaO₆ octahedron, angles 81 to 97°]", "O1 and O3": "4 Nd at 2.31 to 2.44 Å", "O2": "2 Ta at 2.02 Å (144° apart) and 2 Nd at 2.61 Å", "O4": "1 Ta at 1.93 Å and 3 Nd (1 at 2.40, 1 at 2.48 and 1 at 3.13 Å)", "O5": "1 Ta at 2.04 Å and 3 Nd (1 at 2.39, 1 at 2.46 and 1 at 2.48 Å)"}, "shortest_distances_of_other_pairs_Å": {"Nd–Ta": 3.6, "Nd–Nd": 3.62, "Ta–Ta": 3.83}, "lowest_mixture_of_other_formulas": [{"formula": "NdTaO4", "space_group": "P2/c", "share_of_atoms": 0.545, "formation_energy_eV_per_atom": -3.498, "structure_is_from": "the Materials Project"}, {"formula": "Nd2O3", "space_group": "Ia-3", "share_of_atoms": 0.455, "formation_energy_eV_per_atom": -3.616, "structure_is_from": "the Materials Project"}], "energy_above_that_mixture_meV_per_atom": -33}, "measured": ["Measured at 298 K: a = 7.610 Å, b = 10.825 Å and c = 7.681 Å (Hinatsu and Doi, Journal of the Ceramic Society of Japan 127, 273, 2019; COD 1551021). The relaxed volume is 2.2% larger. In the measured cell, the relaxed fractional coordinates put the farthest atom 0.33 Å from its measured place. One Nd atom's 8 nearest O in the measured crystal lie at a mean of 2.51 Å, and in the relaxed one the same atoms lie at a mean of 2.60 Å. Either the calculation or the measurement may be at fault, since published coordinates are often much less sure than the cell.", "Measured: volume 14.38 Å³/atom (298 K, diffraction)."], "notes_on_the_results": {"notes": ["DFT reaches this structure both by itself and after a learned potential has taken the relaxation's first steps. No distortion of lower symmetry was looked for, except any that an order of spins or orbitals brings, so the crystal may be unstable against one.", "Through its 8 O, Nd1 shares edges with 10 Nd and 2 Ta. Through its 7 O, Nd2 shares edges with 7 Nd and 2 Ta, and corners with 1 Nd and 2 Ta. Through its 6 O, Ta shares edges with 6 Nd, and corners with 4 Nd and 2 Ta (Ta–O–Ta 144°).", "Another structure of this formula, in space group Pnma, lies 4 meV per atom below the crystal, which counts as a tie, and has nearly the same volume.", "The relaxed crystal is itself among the listed phases, and the Materials Project or the COD lists a sample in its space group.", "No moments survive from a start with parallel spins.", "The band gap is indirect, from the zone-boundary point k = (0, 1, 0) to Γ. The least direct gap lies at a point near k = (0.11, 0.03, 0). Here k is in the reciprocal axes of the conventional cell.", "In VASP's r²SCAN, the gap with spin–orbit coupling is 3.97 eV, against 4.08 eV without it. Its band edges weren't searched for again with spin–orbit coupling, so its gap with that may be too wide."]}, "run_times": {"relaxation_and_ground_state": ["The learned potential PET-OMat, first guess at the structure, which DFT may not use (22 atoms): 12 s on 4 vCPUs (Intel Xeon).", "Our DFT code, r²SCAN single point, 3 runs (22 atoms): from 32 s (36 k-points, spin-polarised) to 39 s (128 k-points) on 4 vCPUs (AMD EPYC), summing to 1.8 min.", "Our DFT code, r²SCAN relaxation (22 atoms, 36 k-points, 6 steps): 13 s on 16 vCPUs (AMD EPYC).", "Our DFT code, r²SCAN relaxation (22 atoms, 3×3×3 k-mesh, 8 steps): 37 s on 4 vCPUs (AMD EPYC).", "Our DFT code, r²SCAN single point with band energies (22 atoms, 36 k-points, bands at 55 k-points): 15 s on 16 vCPUs (AMD EPYC).", "Our DFT code, r²SCAN single point with band energies, 2 runs (22 atoms, 36 k-points): 22 s (bands at 6 k-points) and 30 s (bands at 24 k-points) on 4 vCPUs (AMD EPYC)."]}}